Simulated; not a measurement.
{"formula": "K8BaTe6", "space_group": "I-42m", "property": "plasma frequency and Fermi velocity", "method": {"name": "r²SCAN+rVV10", "program": "The DFT code and BoltzTraP2 26.3.1", "known_error": "In our tests on 28 metals, its plasma frequencies missed the measured ones by 13% in the median and were mostly too high, most of all in the magnets Fe and FeSn, at 1.7 and 2.6 times the measured."}, "notes": ["BoltzTraP2 interpolated the bands from 15378 irreducible k-points. The sums over the Fermi surface are at 300 K, without spin–orbit coupling. The plasma frequency is Drude's, unscreened. All electrons are taken to have one mean free path λ, which isn't calculated. Correlations that make electrons heavier are left out."], "caution": "Some of these results are doubtful; see the notes after them.", "values": {"plasma_frequency_eV": 2.22, "rms_fermi_velocity_1e5_m_per_s": 4.3, "resistivity_times_mean_free_path_1e-16_ohm_m2": 109, "lowest_plasma_frequency_eV": 0.41, "highest_plasma_frequency_eV": 3.79, "resistivity_times_mean_free_path_along_best_axis_1e-16_ohm_m2": 50.5, "resistivity_times_mean_free_path_along_worst_axis_1e-16_ohm_m2": 263}, "structure": {"cell": {"a": 13.667, "c": 6.146}, "sites": [["K", "16j", 0.0882, 0.2793, 0.2592], ["Ba", "2a", 0, 0, 0], ["Te", "4c", 0, 0.5, 0], ["Te", "8i", 0.1557, 0.1557, 0.7566]], "relaxed_in": "r²SCAN+rVV10", "starting_structure": "a calculated one, made by putting other elements into a structure from the Materials Project or the Crystallography Open Database and relaxing it with the learned potential PET-OMat"}, "ground_state": {"method": "r²SCAN+rVV10", "program": "dft", "energy_above_hull_meV_per_atom": 21, "magnetic_order": "none"}, "notes_on_the_results": {"notes": ["The plasma frequency is 0.41 eV in the ab plane and 3.79 along c, with a root mean square of 2.22. On their own k-mesh, these sums have 0.39 states per eV and atom at the Fermi level.", "The resistivity times λ is 263 × 10⁻¹⁶ Ω m² in the ab plane and 50.5 along c, with a harmonic mean of 109.", "Its free electrons move almost only along one direction. Such a metal often opens a gap by a Peierls distortion, which needs a larger cell or less symmetry than the relaxation allows.", "The remaining notes are on the crystal's structure and ground state.", "Spin–orbit coupling takes the ground state's density of states at the Fermi level from 0.30 to 0.19 per eV per atom."]}, "run_times": {"this_property": ["r²SCAN+rVV10 single point with band energies, 24 runs (15 atoms, 81 k-points): from 31 s (bands at 48 k-points) to 11 min (bands at 1,922 k-points) on 16 vCPUs (Intel Xeon), summing to 1.7 h.", "BoltzTraP2, band interpolation and Boltzmann transport, 6 runs (15 atoms, 8 bands): from 3 s (26 irreducible k-points) to 33 s (1,851 irreducible k-points) on 4 vCPUs (AMD EPYC), summing to 57 s.", "BoltzTraP2, band interpolation and Boltzmann transport, 2 runs (15 atoms, 8 bands): 2.4 min (5,280 irreducible k-points) and 30 min (15,378 irreducible k-points) on 32 vCPUs (AMD EPYC).", "Together these used 44 vCPU-hours."]}}